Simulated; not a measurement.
{"formula": "Ag4Hg3Sn2Se9", "space_group": "P1", "property": "refractive index and optical absorption", "method": {"name": "r²SCAN+rVV10 by independent particles, moved to HSE06's gap, without excitons, local fields, phonons or spin–orbit coupling", "program": "dft", "known_error": "In our tests on 54 crystals with direct gaps over 1.2 eV, it missed the refractive index measured below the gap by 3% on average, while Abbe numbers were about a quarter too high, and absorption near the edge was often only half the measured."}, "notes": ["If p, d or f levels of Hg form a band edge, spin–orbit coupling mixes them, which can shrink the spread between polarisations.", "The onsets share the error of HSE06's gap. In our tests on 80 compounds of Cu or Ag, HSE06 missed the measured gap by 0.35 eV on average, and was usually too narrow.", "The remaining notes are on the crystal's structure and ground state.", "r²SCAN+rVV10 puts Cu's and Ag's filled d levels too high, so such a compound's gap is typically 0.6 to 1.1 eV too narrow, and can close."], "caution": "Some of these results are doubtful; see the notes after them.", "structure": {"cell": {"a": 7.378, "b": 7.234, "c": 10.409, "alpha": 93.43, "beta": 89.21, "gamma": 119.06}, "sites": [["Ag", "1a", 0, 0, 0], ["Ag", "1a", 0.0659, 0.6698, 0.2767], ["Ag", "1a", 0.0318, 0.348, 0.6717], ["Ag", "1a", 0.3008, 0.6136, -0.1065], ["Hg", "1a", 0.3139, 0.4265, 0.3386], ["Hg", "1a", 0.8131, 0.8084, 0.5416], ["Hg", "1a", 0.6887, 0.0466, 0.2542], ["Sn", "1a", 0.3714, 1.0151, 0.6146], ["Sn", "1a", 0.6569, 0.3387, -0.0367], ["Se", "1a", -0.0422, 0.3379, 0.4113], ["Se", "1a", 0.0542, 0.0065, 0.729], ["Se", "1a", 0.4078, 0.6944, 0.658], ["Se", "1a", 0.3436, 1.0438, 0.3731], ["Se", "1a", 0.3401, 0.3562, 0.0456], ["Se", "1a", 0.6812, 0.366, 0.7123], ["Se", "1a", 0.6359, -0.0166, 0.0061], ["Se", "1a", 0.6955, 0.6849, 0.3146], ["Se", "1a", 1.0104, 0.649, 0.0267]], "relaxed_in": "r²SCAN+rVV10", "starting_structure": "a calculated one from the Materials Project"}, "values": {"refractive_index_at_long_wavelengths": 2.97, "electronic_permittivity": 8.81, "refractive_index_at_589_nm": 3.36, "refractive_index_at_589_nm_by_polarisation": {"at 19° from b": 3.17, "at 34° from a": 3.41, "at 38° from c": 3.48}, "birefringence_at_long_wavelengths": 0.206, "birefringence_at_589_nm": 0.315, "abbe_number": null, "onset_of_direct_absorption_at_1_per_μm_eV": 1.08, "onset_above_band_gap_eV": 0.08, "onset_of_direct_absorption_at_10_per_μm_eV": 2.07, "direct_absorption_at_589_nm_per_μm": 11, "efficiency_of_an_ideal_solar_cell_0.5_μm_thick_by_direct_absorption_percent": 29.2}, "ground_state": {"method": "r²SCAN+rVV10", "program": "dft", "energy_above_hull_meV_per_atom": 28, "magnetic_order": "none"}, "notes_on_the_results": {"notes": ["Every transition is moved up by 0.48 eV, which makes the least direct gap 1.00 eV, as in HSE06. That is also its band gap.", "The transition across r²SCAN+rVV10's least direct gap, at Γ, is allowed: its Kane energy 2|p|²/m is 1.15 eV, as a mean over polarisations. Another strong transition lies only 0.10 eV higher, and isn't counted.", "Some polarisation reaches 1 per μm at 1.01 eV, and at 1.31 eV all of them do, a spread of 0.29 eV. The first polarisation lies at 15° from b and the last at 33° from c, 88° apart.", "Up to 8 eV, the mean ε₂, smoothed, has a peak of 8.5 at 4.6 eV.", "Light of 589 nm lies above the direct gap, so the index there is the real part of a complex one, which we haven't tested and which can change fast with the wavelength. The mean index rises by 0.0317 from 656 to 486 nm, for an Abbe number of 74.4, which doesn't count, since the crystal absorbs at or near those wavelengths.", "Sunlight (AM1.5G) offers 48.2 mA/cm² above the band gap of 1.00 eV, of which a film 500 nm thick on a mirror, with no reflection at its front, absorbs 44.7. With only the radiative loss of a perfect absorber with that gap, a film's efficiency would be 29.2%.", "Spin–orbit coupling, which is left out, narrows the least direct gap by 0.05 eV, and may move the onsets by as much.", "The remaining notes are on the crystal's structure and ground state.", "The crystal's relaxation moved far from the starting structure."]}, "run_times": {"this_property": ["HSE06 single point with band energies (18 atoms, 32 k-points, bands at 4 k-points): 59 s on 32 vCPUs (AMD EPYC).", "HSE06 single point (18 atoms, 32 k-points): 3.3 min on 32 vCPUs (AMD EPYC).", "r²SCAN+rVV10 single point with independent-particle optics, 2 runs (18 atoms, 75 k-points): 76 s (1 k-point for the optics, 28 empty bands) and 39 min (87 empty bands) on 16 vCPUs (AMD EPYC).", "Together these used 13 vCPU-hours."]}}